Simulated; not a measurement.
{"formula": "Hf9Mo4B", "space_group": "P6_3/mmc", "property": "relaxed structure and formation energy", "method": {"name": "r²SCAN", "program": "dft", "known_error": "On alloys and other crystals with few anions or none in our tests, it missed measured formation enthalpies by 0.05 eV per atom and volumes by 1.5% on average. Its competing phases and elements may have used any of our builds. Put on one zero, their energies agreed within 0.13 meV per atom in nine of ten, but about one magnetic run in fifty ended in another state."}, "notes": ["A learned potential took the relaxation's first steps, and DFT finished it. No distortion of lower symmetry was looked for, except any that an order of spins or orbitals brings, so the crystal may be unstable against one.", "The values with spin–orbit coupling rest on a further run, with no atom moved. All the others leave it out.", "The hull is built from a list of measured and predicted phases of these elements, in the same method. Most of those were relaxed by a learned potential and then loosely by DFT, which in a few left the potential's cell as it was.", "In our tests the cohesive energies of 22 transition metals missed by 0.4 eV per atom on average, and a compound carries its elements' errors in proportion.", "The states at the Fermi level are averaged over about 0.1 eV.", "A label such as Hf1 counts that element's sites, in the structure's order.", "The formation energy is relative to hcp Hf, bcc Mo and α-rhombohedral B.", "Our list of phases has no other structure of this formula, so none was compared."], "values": {"formation_energy_eV_per_atom": -0.192, "energy_above_hull_meV_per_atom": 0, "cohesive_energy_eV_per_atom": 6.33, "band_gap_eV": 0.0, "states_at_fermi_level_per_eV_per_atom": 0.57, "unenhanced_sommerfeld_coefficient_mJ_per_K2_per_mol_of_atoms": 1.35, "density_g_per_cm3": 12.41, "volume_Å3_per_atom": 19.12, "magnetic_order": "none", "formation_energy_with_spin_orbit_eV_per_atom": -0.196, "band_gap_with_spin_orbit_eV": 0.0, "states_at_fermi_level_with_spin_orbit_per_eV_per_atom": 0.58, "dimensions_of_bonding": 3, "is_polar": false, "nearest_neighbours_Å": {"Hf–B": 2.53, "Mo–Mo": 2.68, "Hf–Mo": 2.86}, "neighbours": {"Hf1": "2 Mo at 2.86 Å, 1 B at 3.06 Å and 10 Hf (4 at 3.15, 4 at 3.21 and 2 at 3.23 Å)", "Hf2": "1 B at 2.53 Å, 4 Mo (1 at 2.93, 1 at 3.05 and 2 at 3.09 Å) and 9 Hf at 3.15 to 3.32 Å", "Mo1": "6 Mo at 2.68 Å and 6 Hf at 3.05 Å [icosahedron]", "Mo2": "4 Mo (2 at 2.68 and 2 at 2.83 Å) and 8 Hf (2 at 2.86, 2 at 2.93 and 4 at 3.09 Å) [icosahedron]", "B": "9 Hf (6 at 2.53 and 3 at 3.06 Å)"}, "lowest_mixture_of_other_formulas": [{"formula": "Hf", "share_of_atoms": 0.464}, {"formula": "HfMo2", "space_group": "Fd-3m", "share_of_atoms": 0.429, "formation_energy_eV_per_atom": -0.166, "structure_is_from": "the Materials Project"}, {"formula": "HfB2", "space_group": "P6/mmm", "share_of_atoms": 0.107, "formation_energy_eV_per_atom": -1.07, "structure_is_from": "the Materials Project"}], "energy_above_that_mixture_meV_per_atom": -6}, "measured": ["Measured at an unlisted temperature: a = 8.565 Å and c = 8.493 Å (Rogl et al., Monatshefte für Chemie - Chemical Monthly, 1973; COD 1511180). The relaxed volume is 0.8% smaller. In the measured cell, the relaxed fractional coordinates put every atom within 0.07 Å of its measured place.", "Measured: volume 19.27 Å³/atom (diffraction)."], "structure": {"cell": {"a": 8.541, "c": 8.476}, "sites": [["Hf", "6h", 0.5404, 0.0808, 0.25], ["Hf", "12k", 0.2037, 0.4074, 0.0551], ["Mo", "2a", 0, 0, 0], ["Mo", "6h", 0.8895, 0.779, 0.25], ["B", "2c", "1/3", "2/3", 0.25]], "relaxed_in": "r²SCAN", "before_relaxation": {"source": "a measured one from the Crystallography Open Database", "space_group": "P6_3/mmc", "cell": {"a": 8.565, "c": 8.493}, "sites": [["Hf", "6h", 0.5403, 0.0806, 0.25], ["Hf", "12k", 0.2032, 0.4064, 0.0471], ["Mo", "2a", 0, 0, 0], ["Mo", "6h", 0.8905, 0.781, 0.25], ["B", "2c", "1/3", "2/3", 0.25]]}}, "notes_on_the_results": {"notes": ["The relaxed crystal is itself among the listed phases, one from the Materials Project, and the Materials Project or the COD lists a sample in its space group.", "No lower state came from starting with parallel or opposed spins."]}, "run_times": {"relaxation_and_ground_state": ["r²SCAN single point, 10 runs (28 atoms): from 20 s (80 k-points, light settings) to 4.9 min (80 k-points, spin-polarised, light settings) on 4 vCPUs, summing to 17 min.", "r²SCAN single point (56 atoms, 40 k-points, spin-polarised, light settings): 5 s on one H100 GPU.", "r²SCAN relaxation (28 atoms, 5×5×5 k-mesh, 5 steps): 2.1 min on 4 vCPUs (Intel Xeon Platinum 8488C).", "r²SCAN single point with band energies (28 atoms, 5×5×5 k-mesh, bands at 58 k-points): 5.2 min on 4 vCPUs (Intel Xeon Platinum 8259CL).", "r²SCAN single point with density of states (28 atoms, 4×4×4 k-mesh, 8×8×8 k-mesh for the density of states): 2.6 min on 4 vCPUs (Intel Xeon Platinum 8259CL).", "r²SCAN+SOC single point with density of states (28 atoms, 4×4×4 k-mesh, 8×8×8 k-mesh for the density of states): 6 s on one H100 GPU.", "Together these used 1.8 vCPU-hours and 12 s of an H100."]}}